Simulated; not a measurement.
{"formula": "Ba2Cu2Se2S", "space_group": "C2/m", "property": "effective masses", "method": {"name": "r²SCAN+rVV10 without spin–orbit coupling or phonons, as the bare bands' conductivity masses, averaged over each edge's carriers at 300 K", "program": "The DFT code and BoltzTraP2 26.3.1", "known_error": "In our tests against HSE06 with spin–orbit coupling, r²SCAN's mean masses were 8% off for the electrons of 12 semiconductors and 13% off for the holes of nine, which were mostly too light."}, "notes": ["A carrier's mass is the harmonic mean over directions.", "The distance to the next band is the least at one k-point, among the states within 0.1 eV of the edge.", "Coordinates of k are in the reciprocal axes of the conventional cell.", "The remaining notes are on the crystal's structure and ground state.", "r²SCAN+rVV10 puts Cu's and Ag's filled d levels too high, so such a compound's gap is typically 0.6 to 1.1 eV too narrow, and can close."], "caution": "Some of these results are doubtful; see the notes after them.", "values": {"electron_mass_mₑ": 0.51, "electron_masses_by_direction_mₑ": {"at 6° from c": 0.34, "along b": 0.46, "at 6° from the normal to the bc plane": 1.4}, "electron_density_of_states_mass_mₑ": 0.76, "effective_density_of_conduction_states_at_300_K_per_cm3": 1.7e+19, "conduction_bottom_at": "Γ", "distance_to_the_next_conduction_band_eV": 0.57, "hole_mass_mₑ": 1.1, "hole_masses_by_direction_mₑ": {"along b": 0.48, "at 12° from c": 1.7, "at 12° from the normal to the bc plane": 9.6}, "hole_density_of_states_mass_mₑ": 2.1, "effective_density_of_valence_states_at_300_K_per_cm3": 7.7e+19, "valence_top_at": "Γ", "distance_to_the_next_valence_band_eV": 0.01}, "structure": {"cell": {"a": 12.221, "b": 4.159, "c": 7.723, "beta": 121.17}, "sites": [["Ba", "4i", 0.4468, 0, 0.6869], ["Cu", "4i", 0.2122, 0, 0.0725], ["Se", "4i", 0.1839, 0, 0.7218], ["S", "2a", 0, 0, 0]], "relaxed_in": "r²SCAN+rVV10", "starting_structure": "a calculated one from the Alexandria database"}, "ground_state": {"method": "r²SCAN+rVV10", "program": "dft", "energy_above_hull_meV_per_atom": 59, "magnetic_order": "none"}, "notes_on_the_results": {"notes": ["HSE06 puts the conduction bottom at zone-boundary point k = (1, 0, 0), so the electrons' masses may differ from these."]}, "run_times": {"this_property": ["r²SCAN+rVV10 single point with band energies (7 atoms, 60 k-points, bands at 94 k-points): 18 s on 4 vCPUs (AMD EPYC).", "r²SCAN+rVV10 single point with band energies, 4 runs (7 atoms, 60 k-points): from 7 s (bands at 284 k-points) to 12 s (bands at 320 k-points) on 16 vCPUs (AMD EPYC), summing to 35 s.", "BoltzTraP2, band interpolation and Boltzmann transport (7 atoms, 4 bands, 611 irreducible k-points): 11 s on 4 vCPUs (AMD EPYC).", "Together these used 11 vCPU-minutes."]}}